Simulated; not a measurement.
{"formula": "CoAsP", "space_group": "P2_1/c", "property": "spin–orbit splittings at the band edges", "method": {"name": "r²SCAN with spin–orbit coupling", "program": "dft", "known_error": "In our tests on 11 semiconductors with no atom heavier than tellurium, r²SCAN's split-off energies were typically 5% under the measured ones (in Carrier and Wei, arXiv:cond-mat/0403409), while its gaps are usually too narrow, and its spin splittings have had only one test against measurement (Sakano et al., arXiv:1205.3005)."}, "notes": ["The bands, and so the gap, were made self-consistent with spin–orbit coupling, with no atom moved.", "The crystal has an inversion, which with time reversal keeps every level twofold, so no band's spins are split.", "Coordinates of k are in the reciprocal axes of the conventional cell."], "structure": {"cell": {"a": 5.714, "b": 5.678, "c": 5.745, "beta": 114.64}, "sites": [["Co", "4e", 0.2168, 0.0095, 0.2097], ["As", "4e", 0.3431, 0.6274, 0.1382], ["P", "4e", 0.154, 0.1338, 0.8264]], "relaxed_in": "r²SCAN", "starting_structure": "a calculated one from the Alexandria database"}, "values": {"r²SCAN_gap_without_the_coupling_eV": 0.56, "r²SCAN_gap_with_the_coupling_eV": 0.56, "valence_top_at": "near k = (0.18, 0.01, 0.33)", "conduction_bottom_at": "zone-boundary point k = (0.5, 0, 0)", "valence_spin_splitting_meV": 0, "valence_spin_splitting_coefficient_α_eV_Å": 0, "conduction_spin_splitting_meV": 0, "conduction_spin_splitting_coefficient_α_eV_Å": 0}, "ground_state": {"method": "r²SCAN", "program": "dft", "energy_above_hull_meV_per_atom": 0, "magnetic_order": "none"}, "notes_on_the_results": {"notes": ["Without the coupling, neither edge is a threefold level that lies clear of the other bands, so no split-off energy is given.", "The remaining notes are on the crystal's structure and ground state.", "At its size, the gap in r²SCAN is typically 20 to 40% too narrow, by our tests, and can be under half the real one."]}, "run_times": {"this_property": ["r²SCAN+SOC single point with band energies (12 atoms, 96 k-points, with a search for the band edges over many further k-points): 11 s on 16 vCPUs (AMD EPYC)."]}}